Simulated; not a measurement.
{"formula": "KC3O4N3", "space_group": "C2/m", "property": "Seebeck coefficient against doping and temperature", "of": {"carriers": "holes"}, "method": {"name": "Boltzmann equation at a constant relaxation time, on HSE06's bands with spin–orbit coupling, as our own script fitted them to its levels and r²SCAN's", "program": "The DFT code and BoltzTraP2 26.3.1", "known_error": "In our only tests with gaps over 1 eV in r²SCAN, on three oxides and TiCoSb, whose gaps reach 2.2 eV, it fell short of all 14 measured coefficients, typically by a third."}, "notes": ["BoltzTraP2 interpolated the bands from 168 k-points that symmetry leaves distinct, and misses further points near the edges by about 1 meV.", "Each mass is that of one parabolic band with as many holes and the same conductivity or Seebeck coefficient.", "The values without an axis are for grains of all orientations side by side. In so low a symmetry the axes are the conductivity's principal ones, which are found anew at each doping and temperature.", "While one sign of carrier conducts, the coefficient depends on how the relaxation time changes with energy, and not on its length. The second set of values has scattering in proportion to the density of states, which in doped crystals missed measurements by more, nearly always falling short, and sometimes had the wrong sign.", "The highest power factor is sought among the dopings of 10¹⁷ to 10²¹ per cm³ that give the coefficient the carriers' own sign, and leave the Fermi level within 0.5 eV of the gap.", "Doping only moves the Fermi level in the static crystal's bands, which is crude at 10²¹ per cm³. Phonon drag and polarons are left out, and whether the crystal can be so doped or so heated isn't calculated.", "The remaining notes are on the crystal's structure and ground state.", "The gap in r²SCAN is typically 20 to 30% too narrow, by our tests."], "caution": "Some of these results are doubtful; see the notes after them.", "structure": {"cell": {"a": 11.751, "b": 9.658, "c": 5.267, "beta": 112.05}, "sites": [["K", "4i", 0.1654, 0, 0.3703], ["C", "4g", 0, 0.4262, 0], ["C", "8j", 0.081, 0.3893, 0.8661], ["O", "8j", 0.0534, 0.1553, 0.8117], ["O", "8j", 0.1917, 0.2518, 0.6901], ["N", "4i", 0.3708, 0, 0.2082], ["N", "8j", 0.1105, 0.2586, 0.7871]], "relaxed_in": "r²SCAN", "starting_structure": "a measured one from the Crystallography Open Database"}, "values": {"net_doping_per_cm3": [1e+18, 1e+19, 1e+20, 1e+21], "seebeck_coefficient_microvolt_per_K": {"300 K": [514, 318, 140, 37], "600 K": [607, 410, 219, 71], "900 K": [660, 462, 268, 96]}, "seebeck_coefficient_with_scattering_by_density_of_states_microvolt_per_K": {"300 K": [458, 264, 95, -4], "600 K": [546, 349, 160, 16], "900 K": [598, 400, 206, 43]}, "seebeck_coefficient_by_axis_microvolt_per_K": {"best conducting": {"300 K": [515, 319, 142, 42], "600 K": [611, 413, 223, 78], "900 K": [666, 468, 274, 104]}, "second": {"300 K": [510, 314, 136, 26], "600 K": [598, 401, 209, 54], "900 K": [647, 449, 254, 79]}, "third": {"300 K": [518, 322, 144, 45], "600 K": [617, 420, 230, 81], "900 K": [672, 475, 280, 105]}}, "conductivity_over_relaxation_time_1e18_per_ohm_m_s": {"300 K": [0.024, 0.24, 2.3, 16], "600 K": [0.021, 0.21, 2.0, 14], "900 K": [0.018, 0.18, 1.7, 13]}, "conductivity_over_relaxation_time_by_axis_1e18_per_ohm_m_s": {"best conducting": {"300 K": [0.031, 0.31, 2.9, 21], "600 K": [0.027, 0.27, 2.6, 20], "900 K": [0.024, 0.23, 2.3, 18]}, "second": {"300 K": [0.028, 0.28, 2.6, 15], "600 K": [0.024, 0.23, 2.2, 14], "900 K": [0.019, 0.19, 1.8, 12]}, "third": {"300 K": [0.013, 0.13, 1.2, 9.8], "600 K": [0.012, 0.12, 1.1, 9.1], "900 K": [0.01, 0.1, 1.0, 8.2]}}, "undoped_seebeck_coefficient_microvolt_per_K": {"900 K": 132}, "undoped_seebeck_coefficient_with_scattering_by_density_of_states_microvolt_per_K": {"900 K": 420}, "undoped_seebeck_coefficient_by_axis_microvolt_per_K": {"best conducting": {"900 K": -182}, "second": {"900 K": 658}, "third": {"900 K": 100}}, "undoped_conductivity_over_relaxation_time_1e18_per_ohm_m_s": {"900 K": 0.00029}, "undoped_conductivity_over_relaxation_time_by_axis_1e18_per_ohm_m_s": {"best conducting": {"900 K": 0.00041}, "second": {"900 K": 0.00026}, "third": {"900 K": 0.00019}}, "undoped_carriers_of_each_sign_per_cm3": {"900 K": 9300000000000000.0}, "fermi_level_below_the_valence_band_top_eV": {"300 K": [-0.09, -0.03, 0.05, 0.24], "600 K": [-0.24, -0.12, 0.01, 0.23], "900 K": [-0.42, -0.24, -0.05, 0.2]}, "conductivity_mass_in_electron_masses": {"300 K": [1.2, 1.2, 1.2, 1.8], "600 K": [1.3, 1.4, 1.4, 2.0], "900 K": [1.6, 1.6, 1.7, 2.2]}, "seebeck_mass_in_electron_masses": {"300 K": [1.2, 1.2, 1.2, 1.3], "600 K": [1.2, 1.2, 1.2, 1.2], "900 K": [1.2, 1.2, 1.2, 1.1]}, "highest_power_factor_over_relaxation_time_1e10_W_per_m_K2_s": {"300 K": 4.4, "600 K": 11, "900 K": 16}, "doping_at_that_power_factor_per_cm3": {"300 K": 1e+20, "600 K": 2e+20, "900 K": 4e+20}, "seebeck_coefficient_at_that_power_factor_microvolt_per_K": {"300 K": 137, "600 K": 154, "900 K": 168}, "gap_of_these_bands_eV": 1.61}, "ground_state": {"method": "r²SCAN", "program": "dft", "energy_above_hull_meV_per_atom": 700, "magnetic_order": "none"}, "notes_on_the_results": {"notes": ["The bands are r²SCAN's, corrected by a fit to HSE06's own levels at 38 k-points. Near the edges the fit misses a point that is left out of it by about 4 meV, on average.", "The bands have a gap of 1.61 eV, against a gap of 1.11 eV in r²SCAN with spin–orbit coupling.", "Within 0.3 eV of their top, the valence bands have maxima at the zone-boundary point k = (1, 0, −0.5) (one valley). Here k is in the reciprocal axes of the conventional cell. Valleys with a barrier of under 15 meV between them count as one.", "The undoped values hang on the gap, and the coefficient above all on the assumption that electrons and holes have the same relaxation time. At 900 K they hold only for a perfect crystal, since a real one's defects can outnumber so few carriers. At 900 K the coefficient can be tens of μV/K off, since the sums count no state over 18 kT from the Fermi level. At 300 and 600 K the gap is too wide for the sums to give them."]}, "run_times": {"this_property": ["r²SCAN+SOC single point with band energies, 4 runs (22 atoms, 36 k-points): from 7 s (bands at 8 k-points) to 67 s (bands at 80 k-points) on 16 vCPUs, summing to 2.2 min.", "Gaussian-process model of a hybrid's correction to the bands, 3 runs: 1 to 2 s each on 4 vCPUs (Intel Xeon), summing to 4 s.", "HSE06+SOC single point with band energies, 2 runs (22 atoms, 18 k-points, light settings): 45 s (bands at 12 k-points) and 60 s (bands at 18 k-points) on 16 vCPUs (AMD EPYC).", "BoltzTraP2, band interpolation and Boltzmann transport (22 atoms, 4 bands, 168 irreducible k-points): 3 s on 4 vCPUs (Intel Xeon).", "BoltzTraP2, band interpolation and search for valleys (22 atoms, 4 bands, 168 irreducible k-points): 2 s on 4 vCPUs (Intel Xeon).", "Together these used 64 vCPU-minutes."]}}